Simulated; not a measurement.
{"material": "amorphous Ti₅₃Ta₃₀Al₁₇ oxide", "family": "optical oxide films and glasses", "design": {"base": "Ti", "second": "Ta", "second_percent": 30, "third": "Al", "third_percent": 17, "fourth": null, "fourth_percent": 0}, "nominal_atomic_percent": {"Al": 5.55, "O": 67.37, "Ta": 9.79, "Ti": 17.29}, "method": "One cell of this glass, which learned potentials quenched from the melt and DFT then relaxed. One cell's values scatter about the glass's. Springs kept the hot anions from pairing. So fast a quench leaves more disorder than a real glass has, and the composition may really crystallise or unmix. VASP then calculated the cells in r²SCAN+rVV10 at one k-point, without spin. A cell counts as relaxed if no force is over 0.15 eV/Å. A learned potential proposes how the ions follow a strain or a field, and directions in which it slides are pinned. That can leave one cell's modulus a fifth too high. The moduli are Voigt's averages, an upper bound. Neighbours are counted within 1.32 times the cation's usual distance to its three nearest anions, and their means are over the cations. The mean bond length averages each kind of bond's median. The formation energy is from the elements' crystals and molecules, whose runs had their own cutoff and k-meshes, with no correction. The electrons' responses are plain r²SCAN's. The spectrum is of independent electrons on a finer mesh, with the empty bands raised by HSE06's shift. Tauc's line is fitted where α is 30,000 to 200,000 per cm, and no gap is given where it ends well below the cells' lowest transitions. The index is at 633 nm, from ε∞ in a finite field, with that spectrum's dispersion.", "check_against_measurements": {"summary": "Against measurements on dense films and bulk glasses of oxides and oxynitrides, this method's mean error, and its root-mean-square error in a change, were: density 1% low and 5% (45 cases); Young's modulus 18% low and 21% (29 cases); index 1% high and 3% (34 cases); dielectric constant κ 3% low and 37% (76 cases); Tauc gap 13% low and 23% (31 cases, and 1 with no value). Over amorphous materials of all sorts, they were 1% high and 2% for 50 bond lengths, and 1% high and 13% for 53 coordination numbers. No formation energy or thermal conductivity was compared.", "properties": {"density": {"bar": "met", "least_change_taken_as_resolved": "12%"}, "Young's modulus": {"bar": "missed, with an error in a change of 21% (23% among films), against a bar of 11% and 64% for predicting no change", "least_change_taken_as_resolved": "26%"}, "refractive index": {"bar": "missed, with an error in a change of 4.1% among films, against a bar of 3.5% and 19% for predicting no change", "least_change_taken_as_resolved": "7%"}, "dielectric constant κ": {"bar": "missed, with an error in a change of 37% (45% among films), against a bar of 15% and 90% for predicting no change", "least_change_taken_as_resolved": "57%"}, "Tauc gap": {"bar": "missed, with an error in a change of 23%, against a bar of 9% and 39% for predicting no change", "least_change_taken_as_resolved": "26%"}, "mean bond length": {"bar": "missed, with an error in a change of 2.7% among films, against a bar of 2% and 22% for predicting no change", "least_change_taken_as_resolved": "4%"}, "mean coordination number": {"bar": "missed, with an error in a change of 13% (15% among films), against a bar of 10% and 69% for predicting no change", "least_change_taken_as_resolved": "17%"}}}, "atoms_in_the_cell": {"Al": 6, "O": 68, "Ta": 10, "Ti": 17}, "density_g_per_cm3": 5.072, "youngs_modulus_gpa": 108.145, "mean_coordination": 5.364, "mean_bond_length_angstrom": 1.922, "formation_energy_ev_per_atom": -3.186, "static_dielectric_constant": 18.898, "refractive_index": 2.151, "tauc_gap_ev": 4.276, "bulk_modulus_gpa": 94.787, "shear_modulus_gpa": 41.282, "electronic_dielectric_constant": 4.406, "hse06_gap_between_levels_at_gamma_ev": 4.0, "failures": [], "structure_from_the_learned_potential": {"cubic_cell_side_angstrom": 10.812, "positions_angstrom": {"Al": [[2.137, 2.144, 10.785], [3.198, 5.062, 0.777], [4.369, 5.355, 3.632], [2.484, 8.153, 4.075], [10.282, 0.565, 9.409], [1.438, 4.307, 3.205]], "O": [[0.157, 5.026, 2.172], [10.323, 9.989, 5.312], [1.788, 0.572, 5.243], [10.345, 3.942, 9.298], [0.752, 3.051, 0.679], [0.546, 8.444, 0.585], [8.698, 3.841, 3.27], [0.942, 7.924, 8.964], [3.952, 7.215, 3.73], [10.008, 1.462, 4.83], [6.737, 3.654, 4.844], [5.856, 5.983, 4.627], [2.017, 6.507, 7.085], [1.205, 7.395, 3.237], [8.627, 6.158, 4.733], [3.11, 3.711, 10.484], [6.72, 1.312, 4.251], [6.97, 0.493, 9.452], [1.529, 2.582, 3.379], [7.524, 7.984, 6.201], [10.573, 7.691, 6.215], [5.145, 9.552, 5.278], [4.835, 5.684, 0.514], [8.302, 9.741, 3.237], [3.008, 4.846, 2.517], [4.972, 2.573, 7.098], [9.278, 1.535, 10.507], [5.859, 3.406, 9.98], [4.127, 4.011, 4.815], [2.003, 6.301, 0.462], [8.235, 3.89, 0.493], [5.712, 4.466, 2.557], [9.487, 9.776, 9.455], [2.425, 8.757, 5.741], [6.944, 5.965, 10.089], [6.356, 8.557, 9.231], [2.893, 4.318, 7.781], [3.097, 9.723, 3.462], [3.021, 9.572, 9.581], [7.562, 10.091, 0.975], [8.792, 1.281, 2.801], [4.7, 7.207, 6.682], [5.908, 8.085, 1.029], [3.431, 1.647, 9.326], [7.611, 5.444, 7.231], [1.064, 10.198, 7.586], [6.386, 8.144, 3.397], [10.279, 5.127, 6.919], [3.773, 7.121, 9.395], [9.139, 7.258, 8.435], [2.808, 1.247, 1.368], [8.417, 8.04, 0.107], [0.637, 10.786, 2.763], [3.68, 0.091, 7.187], [9.946, 1.228, 7.793], [7.468, 6.09, 1.979], [5.165, 5.057, 8.26], [5.387, 10.446, 2.408], [8.735, 3.059, 6.179], [10.204, 6.141, 0.043], [0.723, 2.891, 6.803], [1.4, 4.909, 4.852], [6.677, 1.831, 1.22], [7.968, 3.155, 8.675], [1.141, 0.931, 9.804], [9.497, 7.616, 2.446], [3.43, 8.529, 1.14], [3.991, 1.259, 4.398]], "Ta": [[5.906, 7.854, 5.338], [2.237, 8.085, 10.588], [4.224, 3.266, 8.71], [7.51, 2.07, 10.306], [8.327, 2.41, 4.432], [7.409, 5.189, 3.74], [2.275, 0.939, 3.11], [10.166, 4.217, 0.296], [7.816, 8.302, 1.99], [9.009, 6.641, 6.61]], "Ti": [[7.651, 9.643, 9.972], [1.252, 4.654, 6.559], [0.253, 6.895, 1.855], [5.564, 7.287, 10.25], [1.172, 8.272, 7.064], [6.454, 4.81, 0.923], [3.536, 10.495, 5.49], [5.108, 2.634, 5.198], [0.232, 0.57, 6.191], [6.947, 4.735, 8.689], [9.885, 10.717, 3.649], [4.691, 8.841, 2.489], [2.517, 0.106, 8.63], [3.711, 6.215, 7.772], [9.815, 3.131, 7.6], [9.994, 7.796, 9.888], [7.022, 0.537, 2.461]]}}, "structure_relaxed_by_dft": {"cubic_cell_side_angstrom": 10.824, "positions_angstrom": {"Al": [[2.168, 2.136, 10.774], [3.216, 5.048, 0.767], [4.381, 5.354, 3.64], [2.492, 8.147, 4.071], [10.278, 0.609, 9.447], [1.452, 4.296, 3.2]], "O": [[0.147, 5.002, 2.184], [10.274, 10.041, 5.347], [1.767, 0.536, 5.239], [10.382, 3.978, 9.301], [0.806, 3.074, 0.657], [0.547, 8.423, 0.602], [8.692, 3.863, 3.274], [0.944, 7.91, 8.99], [3.969, 7.212, 3.728], [10.042, 1.501, 4.808], [6.742, 3.67, 4.855], [5.857, 5.989, 4.674], [2.011, 6.517, 7.093], [1.238, 7.358, 3.228], [8.657, 6.18, 4.751], [3.149, 3.705, 10.471], [6.7, 1.337, 4.237], [7.039, 0.494, 9.451], [1.549, 2.572, 3.373], [7.546, 8.019, 6.235], [10.591, 7.719, 6.216], [5.125, 9.543, 5.263], [4.848, 5.692, 0.525], [8.285, 9.781, 3.262], [3.024, 4.835, 2.512], [4.968, 2.557, 7.062], [9.316, 1.642, 10.536], [5.861, 3.349, 9.907], [4.132, 4.006, 4.815], [2.001, 6.269, 0.447], [8.204, 3.929, 0.475], [5.735, 4.502, 2.573], [9.516, 9.817, 9.523], [2.411, 8.76, 5.729], [6.921, 5.993, 10.095], [6.359, 8.556, 9.272], [2.899, 4.321, 7.743], [3.093, 9.714, 3.442], [3.001, 9.58, 9.619], [7.588, 10.117, 0.982], [8.784, 1.295, 2.801], [4.702, 7.218, 6.704], [5.953, 8.097, 1.058], [3.411, 1.635, 9.3], [7.623, 5.464, 7.243], [1.044, 10.195, 7.592], [6.413, 8.127, 3.421], [10.283, 5.141, 6.92], [3.76, 7.122, 9.392], [9.154, 7.302, 8.452], [2.814, 1.227, 1.352], [8.44, 8.054, 0.124], [0.627, 10.783, 2.78], [3.667, 0.061, 7.196], [9.974, 1.261, 7.82], [7.496, 6.127, 2.009], [5.157, 5.051, 8.273], [5.403, 10.436, 2.422], [8.735, 3.051, 6.182], [10.202, 6.127, 0.059], [0.714, 2.904, 6.807], [1.41, 4.909, 4.844], [6.672, 1.828, 1.201], [7.998, 3.189, 8.681], [1.14, 0.928, 9.816], [9.518, 7.633, 2.469], [3.486, 8.473, 1.115], [3.967, 1.245, 4.395]], "Ta": [[5.922, 7.863, 5.364], [2.235, 8.057, 10.596], [4.227, 3.248, 8.689], [7.504, 2.092, 10.305], [8.327, 2.417, 4.426], [7.416, 5.216, 3.779], [2.288, 0.92, 3.098], [10.182, 4.186, 0.295], [7.841, 8.34, 2.012], [9.018, 6.678, 6.631]], "Ti": [[7.677, 9.647, 9.988], [1.252, 4.658, 6.554], [0.242, 6.874, 1.873], [5.524, 7.318, 10.285], [1.177, 8.28, 7.082], [6.514, 4.897, 0.958], [3.516, 10.492, 5.499], [5.113, 2.619, 5.182], [0.213, 0.611, 6.204], [6.951, 4.758, 8.699], [9.888, 10.741, 3.669], [4.718, 8.819, 2.494], [2.495, 0.083, 8.64], [3.706, 6.209, 7.774], [9.805, 3.177, 7.613], [10.011, 7.795, 9.932], [7.014, 0.541, 2.449]]}}, "run_times": ["melt and quench on the learned potential PET-MAD-S 1.6 (with VASP's single points, to correct its pressure), 6 runs (98 to 104 atoms): 6,230 to 6,889 s each on 4 vCPUs (AMD EPYC).", "r²SCAN+rVV10 relaxation in VASP, 6 runs (98 to 104 atoms): 602 to 1,978 s each on 16 vCPUs (AMD EPYC, Intel Xeon).", "r²SCAN response to a field in VASP, 4 runs (98 to 104 atoms): 1,147 to 2,300 s each on 16 vCPUs (AMD EPYC, Intel Xeon).", "r²SCAN+rVV10 force constants in VASP, 4 runs (98 to 104 atoms): 665 to 764 s each on 16 vCPUs (AMD EPYC).", "r²SCAN+rVV10 elastic constants in VASP, 6 runs (98 to 104 atoms): 1,020 to 4,353 s each on 16 vCPUs (AMD EPYC, Intel Xeon).", "HSE06 levels in VASP, 4 runs (98 to 104 atoms): 202 to 397 s each on 16 vCPUs (AMD EPYC).", "r²SCAN optical spectrum in VASP, 4 runs (98 to 104 atoms): 655 to 1,087 s each on 16 vCPUs (AMD EPYC)."]}